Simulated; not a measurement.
{"property": "binding of a point defect to a dislocation", "host": "AlN", "host_structure": "wurtzite", "dislocation": "threading screw (c-type) dislocation", "burgers_vector": "[0001], 4.98 Å long", "line": "[0001]", "form": "a bonding from a further search", "defect": "B in place of Al", "series": ["Substitutes for Al, and its vacancy, at the threading screw (c-type) dislocation in AlN, by defect", "B in place of Al at the dislocations of AlN, by dislocation"], "definition": "The defect's energy in the perfect crystal less that at its best place found at the core, each over the same cell without it, so that a positive value means attraction. The defect is defined by the atoms added and removed, and may take any shape. The main value has the Fermi level at the middle of each method's own gap, and on each side the charge that HSE06 makes stable there, among those found. The cores' own bands keep their filling.", "cell": "A periodic cell of 672 atoms, 10.0 Å long along the line, has two straight dislocations of opposite sign. Each lies 19 Å from the nearest other, and the cell was strained to cancel its mean stress, except along the line. One dislocation takes the defect.", "method": "Plane-wave PAW DFT in our DFT code, at 0 K, with no vibrations or spin–orbit coupling. Every run has a cutoff of 330 eV (the middle of its fade, and below the program's default for many elements) and Gaussian smearing of 0.01 eV. r²SCAN relaxed the structures, at its own lattice. The values in HSE06 and a dielectric-dependent r²SCAN hybrid (23.6% exact exchange, which is 1/ε∞ in r²SCAN) are single points on those. Each supercell's energy follows our DFT code's search for lower electronic states, magnetic ones included. The reference is a perfect supercell of 672 atoms with the same length along the line. Forces are under 0.02 eV/Å, at the k-point (¼, ¼, ¼). Charged cells have Kumagai and Oba's correction, with r²SCAN's static permittivity (a mean of 8.2), and the two cells are aligned by the potential at the atoms farthest from the cores. A charge counts only where our own test finds its carriers bound to the defect, and not spread through the cell or along a core. A carrier that only a hybrid's own relaxation would trap is missed.", "search": "At the core the learned potential PET-MAD made 62 relaxations, from unlike sites and from random leaps. At each charge of the main search another learned potential relaxed 42 starts. DFT relaxed 12 structures: the lowest of those and some sites picked for their strain or bonding, and at other charges its own lowest and some with a bond opened. The perfect crystal was searched likewise, with 14 in DFT.", "known_errors": "This kind of calculation missed its small check against measurements. In Si, r²SCAN binds neutral O 44% and neutral B 90% more strongly than measured, and neutral Au 53% more weakly, though measurements average over sites. A weaker check of sites, mostly against images of nitride alloys, passed with 9 of 10: in eight cases in GaN, AlN and diamond (four from one experiment) r²SCAN puts the solute on the observed side of the core, as its size alone would, and in GaN it picks the dislocation that gathers more Al, but not the one that gathers more Mg. Binding energies in other hosts, and the charge levels, are unchecked. In 15 repeats, a cell with 1.8 times the atoms changed r²SCAN's binding by 0.025 eV (3%) on average, and by up to 0.08 eV (20%) for a charged dopant in GaAs. In 5, a longer line changed it by 0.016 eV (1%) on average. In 29 random cases, two searches from different seeds, one twice as wide and neither with exchanges of atoms, gave main values within 0.05 eV in 25. For a vacancy and an interstitial in SiC they differed by 0.6 and 0.7 eV (19 and 66%). In 6 cases the energy at some charge differed by over 0.1 eV, so the other charges and the levels are less sure. On 67 bindings in 14 semiconductors, r²SCAN in VASP differed by 0.024 eV (2%) on average, and at most by 0.18 eV (43%), for Cu in InP. That leaves out five in which VASP ended in another spin state, and those in which it gave no value. In 58 tests of r²SCAN, PBEsol and RPBE on small cells, these settings gave forces within 0.5% of those at 600 eV with the default cores.", "charge": {"at_the_core": 0, "in_the_perfect_crystal": 0}, "binding_energy_eV": {"r²SCAN": 3.79, "HSE06": 3.76, "dielectric-dependent r²SCAN hybrid": 4.0}, "agreement": "All find attraction. They span 0.24 eV, or 6% of their mean size.", "by_charge": {"+2": {"r²SCAN at the core": "3 N at 1.40–1.48 Å, 0.0 μB", "r²SCAN in the perfect crystal": "leaves holes in a band"}, "+1": {"r²SCAN at the core": "3 N at 1.42–1.45 Å, 1.0 μB", "r²SCAN in the perfect crystal": "3 N at 1.53 Å, 1.0 μB", "binding_eV": {"r²SCAN": 5.25}}, "0": {"r²SCAN at the core": "3 N at 1.40–1.53 Å, 0.0 μB", "r²SCAN in the perfect crystal": "4 N at 1.66–1.68 Å, 0.0 μB", "binding_eV": {"r²SCAN": 3.79, "HSE06": 3.76}}, "−1": {"r²SCAN at the core": "not calculated", "r²SCAN in the perfect crystal": "3 N at 1.60 Å, 1.0 μB, and metastable, as freeing carriers to a band gains 0.44 eV"}, "−2": {"r²SCAN at the core": "not calculated", "r²SCAN in the perfect crystal": "3 N at 1.67–1.68 Å, 0.0 μB, and metastable, as freeing carriers to a band gains 0.49 eV"}}, "charge_levels": {"about": "Transitions between the charges that count, in eV above the perfect crystal's valence edge, so with no shallow, hydrogen-like ones. HSE06 has only the charges that r²SCAN makes stable, or nearly so, in or near its gap, at the core or in the crystal. The core's are given only within the window in which the clean core stays neutral, as judged by the clean array's bands and by opening or forming a bond to trap two carriers, with like trials of one. Here it's narrowed by a deeper trap, which separate runs found by relaxing a guest's charged form without the guest.", "r²SCAN": {"crystal's_gap": 4.91, "in_the_perfect_crystal": {"+1/0": 0.04}, "window": [1.14, 3.24], "at_the_core": {"+2/0": 1.65}, "binding_eV_with_the_Fermi_level_at_the_window's_ends": [4.81, 3.79]}, "HSE06": {"crystal's_gap": 5.59, "in_the_perfect_crystal": {"+1/0": 0.51}, "window": [1.78, 3.77], "at_the_core": {"+2/0": 2.28}, "binding_eV_with_the_Fermi_level_at_the_window's_ends": [4.76, 3.76]}}, "by_place": {"about": "r²SCAN's binding at each unlike place that it relaxed, with the charge 0 there and in the perfect crystal.", "columns": ["x from the core's middle (Å)", "y", "the clean site's volume (% over the crystal's)", "nearest atoms", "binding (eV)"], "rows": [[0.7, -0.8, 11.7, "3 N at 1.40–1.53 Å", 3.79], [-0.8, -1.4, 3.8, "3 N at 1.39–1.47 Å", 3.28], [1.1, 2.4, 1.6, "3 N at 1.45–1.47 Å", 2.97], [-0.7, -1.5, 3.8, "3 N at 1.40–1.47 Å", 2.43], [-1.8, 2.0, -10.1, "4 N at 1.54–1.70 Å", 1.78], [2.0, -2.1, 18.8, "3 N at 1.45–1.62 Å", 1.48], [9.3, 9.9, 0.1, "4 N at 1.66–1.71 Å", -0.02, "between the dislocations"]]}, "structures_in_r²SCAN": {"about": "Of the main states. Atoms are given in Å from the guest, with z along the line, and at the core y normal to {1-100}. The crystal's nearest neighbours are 1.89 Å apart. A Löwdin charge depends on its basis, and suits only a comparison of the two places.", "clean_core": {"period_ang": 9.96, "in_9.96_ang_of_line": {"rings_of_3_4_5_or_7_atoms": {"4": 4}, "atoms_without_their_four_usual_neighbours": {"Al bonded to 3 N": 4, "N bonded to 3 Al": 4}}, "shortest_and_longest_bonds_ang": {"Al–N": [1.75, 2.12]}, "least_and_greatest_bond_angle_deg": [82, 162]}, "at_the_core": {"ang_from_the_core's_middle": 1.0, "clean_site's_Voronoi_volume_percent_over_the_crystal's": 11.7, "clean_site's_neighbours": {"N": 3}, "electron's_potential_energy_at_the_clean_site_over_the_far_atoms'_eV": -0.26, "nearest_atoms": "3 N at 1.40–1.53 Å", "ang_off_its_site": 0.29, "host_atoms_that_moved_over_0.3_bonds": 0, "Lowdin_charge_e": 0.35, "moment_added_to_the_cell_muB": 0.0, "atoms": ["B 0.00 0.00 0.00", "N -0.25 1.37 -0.17", "N -0.41 -0.55 1.27", "N 0.79 -0.88 -0.97", "Al 1.22 -1.29 1.81", "Al 2.54 -0.05 -0.15", "Al -2.18 -1.09 0.79", "Al 0.92 2.53 0.66", "Al -0.51 2.06 -1.79", "Al 0.87 -2.81 -0.81", "N 2.56 -0.05 1.70", "N 2.55 1.77 -0.26", "Al 0.58 -0.95 -2.94", "Al -0.71 -0.62 3.13", "N 1.03 -2.96 1.03", "N -2.00 -1.04 -2.55"]}, "in_the_perfect_crystal": {"nearest_atoms": "4 N at 1.66–1.68 Å", "ang_off_its_site": 0.03, "host_atoms_that_moved_over_0.3_bonds": 0, "Lowdin_charge_e": 0.41, "moment_added_to_the_cell_muB": 0.0, "relaxation_volume_from_the_cell's_pressure_ang3": -10.1, "atoms": ["B 0.00 0.00 0.00", "N 0.00 0.00 1.66", "N 1.37 -0.79 -0.55", "N -1.37 -0.79 -0.55", "N 0.00 1.58 -0.55", "Al -1.53 -0.88 2.40", "Al 1.53 -0.88 2.40", "Al 0.00 1.77 2.40", "Al 0.00 1.74 -2.48", "Al 1.51 -0.87 -2.48", "Al -1.51 -0.87 -2.48", "Al -1.51 -2.64 -0.03", "Al 1.51 -2.64 -0.03", "Al -3.04 0.02 -0.03", "Al -1.54 2.63 -0.03", "Al 3.04 0.02 -0.03", "Al 1.54 2.63 -0.03", "N 0.00 0.00 -3.15"]}}, "run_times": ["r²SCAN relaxation of the host alone in the dipole's cell, with a search for lower electronic states, in our DFT code (672 atoms): 553 s on 16 vCPUs (AMD EPYC).", "a search of a defect's sites and shapes, with the learned potential PET-MAD, 2 runs (672 atoms): 140 to 496 s each on 16 vCPUs (AMD EPYC, Intel Xeon).", "r²SCAN relaxation of the defect in the dipole's cell, with a search for lower electronic states, in our DFT code, 12 runs (672 atoms): 22 to 65 s each on one H100.", "relaxations with a learned potential, and not DFT, 9 runs (672 atoms): 6 to 28 s each on one shared H100.", "r²SCAN relaxation of the host after the guest has left, in the dipole's cell, with a search for lower electronic states, in our DFT code, 5 runs (672 atoms): 24 to 39 s each on one H100.", "HSE06 single point of the defect in the dipole's cell, with a search for lower electronic states, in our DFT code, 2 runs (672 atoms): 39 s each on one H100.", "HSE06 single point of the host alone in the dipole's cell, with a search for lower electronic states, in our DFT code (672 atoms): 37 s on one H200.", "r²SCAN relaxation of carriers that the clean core traps, in the dipole's cell, with a search for lower electronic states, in our DFT code, 11 runs (672 atoms): 645 to 8,561 s each on 16 vCPUs (AMD EPYC, Intel Xeon).", "r²SCAN relaxation of the host after the guest has left, in the dipole's cell, with a search for lower electronic states, in our DFT code, 3 runs (672 atoms): 529 to 1,340 s each on 16 vCPUs (AMD EPYC, Intel Xeon).", "HSE06 single point of carriers that the clean core traps, in the dipole's cell, with a search for lower electronic states, in our DFT code, 4 runs (672 atoms): 1,423 to 1,816 s each on 32 vCPUs (AMD EPYC 9755, Intel Xeon).", "dielectric-dependent r²SCAN hybrid single point of the defect in the dipole's cell, with a search for lower electronic states, in our DFT code (672 atoms): 52 s on one H100.", "dielectric-dependent r²SCAN hybrid single point of the host alone in the dipole's cell, with a search for lower electronic states, in our DFT code (672 atoms): 53 s on one H200.", "r²SCAN relaxation of the host alone in the perfect supercell, with a search for lower electronic states, in our DFT code (672 atoms): 371 s on 16 vCPUs (AMD EPYC).", "r²SCAN relaxation of the defect in the perfect supercell, with a search for lower electronic states, in our DFT code, 14 runs (672 atoms): 21 to 100 s each on one H100.", "HSE06 single point of the defect in the perfect supercell, with a search for lower electronic states, in our DFT code, 3 runs (672 atoms): 39 to 44 s each on one H100.", "HSE06 single point of the host alone in the perfect supercell, with a search for lower electronic states, in our DFT code (672 atoms): 45 s on one H200.", "dielectric-dependent r²SCAN hybrid single point of the defect in the perfect supercell, with a search for lower electronic states, in our DFT code (672 atoms): 52 s on one H100.", "dielectric-dependent r²SCAN hybrid single point of the host alone in the perfect supercell, with a search for lower electronic states, in our DFT code (672 atoms): 54 s on one H200."]}